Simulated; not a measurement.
{"material": "amorphous Ti₅₃Nb₃₇La₁₀ oxide", "nominal_atomic_percent": {"La": 3.19, "Nb": 11.8, "O": 68.1, "Ti": 16.91}, "how_its_cells_were_made": "The learned potential PET-MAD-S 1.6 cooled 6 melts of about 100 atoms (starting temperature 3300 to 3900 K) at 73 to 86 K/ps, with its pressure corrected to DFT's, to 45% of their starting temperature, and then to 300 K in a few ps. VASP, in r²SCAN+rVV10 without spin, then relaxed each glass's atoms and volume at 0 K. Springs kept the hot anions from pairing. So fast a quench leaves more disorder than a real glass has, and the composition may really crystallise or unmix.", "cell": "Number 3 of 6. One cell's values scatter about the glass's.", "atoms_in_the_cell": {"La": 2, "Nb": 12, "O": 67, "Ti": 17}, "structure": {"method": "A learned potential's quench, last relaxed in r²SCAN+rVV10 by our DFT code.", "cubic_cell_side_angstrom": 10.72, "positions_angstrom": {"La": [[3.15, 8.58, 5.99], [0.42, 2.33, 3.21]], "Nb": [[9.36, 10.41, 0.3], [5.99, 4.96, 7.28], [1.72, 9.29, 8.93], [10.08, 7.2, 9.84], [3.02, 4.7, 4.83], [6.94, 5.43, 1.01], [6.95, 1.89, 0.49], [5.89, 6.3, 4.01], [8.99, 4.42, 7.89], [2.81, 1.4, 0.36], [10.22, 5.45, 2.64], [5.5, 0.37, 8.02]], "O": [[1.49, 4.52, 3.85], [6.82, 1.22, 7.16], [3.77, 10.11, 4.17], [9.23, 2.6, 7.13], [8.74, 5.91, 1.51], [5.39, 2.47, 1.46], [9.22, 7.9, 6.15], [0.44, 5.75, 10.35], [2.66, 4.79, 0.78], [9.9, 0.29, 1.97], [3.27, 8.67, 8.29], [3.63, 0.29, 1.79], [10.59, 10.44, 9.46], [8.61, 8.56, 8.7], [0.23, 7.77, 8.29], [1.31, 8.14, 10.41], [0.05, 4.0, 1.54], [5.34, 5.03, 5.46], [6.2, 6.91, 2.18], [2.15, 1.41, 4.31], [10.49, 9.47, 4.22], [5.24, 9.95, 6.34], [9.55, 1.25, 4.55], [7.5, 3.7, 0.3], [3.58, 7.79, 1.34], [7.65, 6.41, 4.37], [2.87, 6.21, 5.78], [5.97, 6.67, 7.98], [7.63, 1.72, 2.34], [5.12, 4.9, 0.39], [2.72, 3.38, 6.21], [5.9, 9.39, 8.91], [1.07, 9.6, 7.09], [1.55, 9.53, 2.04], [10.38, 6.86, 4.05], [4.41, 3.17, 3.79], [9.35, 0.17, 7.21], [10.25, 5.25, 6.74], [6.44, 4.51, 2.68], [5.31, 7.93, 4.68], [7.85, 5.34, 6.53], [5.54, 1.03, 3.99], [5.94, 1.23, 9.76], [1.98, 4.06, 9.02], [6.9, 7.31, 10.7], [5.54, 9.43, 2.54], [8.8, 1.34, 10.11], [3.65, 2.59, 10.02], [3.89, 1.25, 7.69], [8.17, 8.9, 2.78], [7.59, 10.45, 4.94], [9.56, 8.48, 0.44], [3.26, 6.43, 9.67], [2.62, 10.65, 9.94], [7.45, 10.27, 0.55], [4.04, 5.5, 3.17], [7.33, 2.74, 5.0], [1.09, 1.74, 8.01], [2.83, 2.61, 2.06], [9.55, 4.44, 4.0], [10.09, 3.43, 9.31], [4.44, 4.21, 8.09], [8.81, 5.91, 9.2], [1.04, 2.01, 0.23], [2.39, 8.03, 3.81], [7.13, 3.86, 8.3], [0.92, 6.76, 1.95]], "Ti": [[9.06, 10.33, 3.67], [10.1, 1.46, 8.52], [2.32, 6.78, 0.57], [6.44, 2.61, 3.46], [3.65, 1.36, 3.46], [0.73, 3.88, 10.45], [9.89, 9.1, 7.27], [5.75, 9.96, 4.57], [0.79, 8.27, 3.15], [2.69, 2.68, 7.84], [9.25, 6.19, 5.43], [8.29, 1.42, 5.9], [3.67, 4.75, 9.77], [6.85, 8.7, 1.62], [4.15, 4.04, 1.97], [6.9, 7.95, 8.99], [3.33, 9.22, 2.49]]}}, "density": {"method": "The volume that VASP's r²SCAN+rVV10 gave after the learned potential's quench.", "known_error": "It was 4% from the measured density (root mean square) in 45 oxide glasses and dense films.", "g_per_cm3": 4.42}, "thermal_conductivity": {"method": "Calculated by the harmonic theory of Allen and Feldman, in r²SCAN+rVV10 without spin, by our plane-wave PAW DFT code. That relaxed the cell's atoms again at its volume, to 0.003 eV/Å, and found its force constants by perturbation theory, at 500 eV and Γ. They were interpolated to 4×4×4 wavevectors, with the long-ranged forces of the Born charges. A mode's diffusivity sums its couplings to the others by the heat flux, and we gave that sum's delta function a Gaussian's standard deviation of 1.2 meV, which is four spacings of the lower half of the modes. The modes have Bose–Einstein statistics, and the structure is frozen at every temperature. Anharmonicity, the long free paths of sound waves, any electrons' heat and a film's interfaces are left out.", "known_error": "It usually reads low, and it failed its check on films. For about 55 bulk oxide glasses at room temperature, it gave a median 0.8 of the measured value, and 0.65 to 1.1 for eight in ten. About a quarter of those were measured as diffusivities, which we multiplied by our own heat capacities. For 19 oxide and nitride films the median was 0.8 too, but that range was 0.5 to 1.6, and it predicted the changes between one laboratory's films no better than assuming none. In–Zn and In–Ga–Zn oxides read 0.45 to 0.75, and no oxide of Hf or Zr could be checked. Other temperatures are nearly unchecked, and the cold values can be much lower still, as Si₃N₄'s was at 100 K.", "at_300_k_w_per_m_k": 0.948, "along_x_y_and_z_at_300_k_w_per_m_k": [0.866, 1.03, 0.946], "by_temperature_w_per_m_k": {"100 K": 0.433, "150 K": 0.624, "200 K": 0.766, "250 K": 0.871, "300 K": 0.948, "400 K": 1.05, "500 K": 1.11, "600 K": 1.14}}, "dielectric_response": {"method": "Perturbation theory in r²SCAN+rVV10 by our DFT code, on a shifted 2×2×2 mesh, with the ions' part from the harmonic modes at Γ. One soft mode can dominate that part in a cell.", "known_error": "These weren't themselves checked against measurements. In 356 oxide cells both constants were a median 2% above those of a method in VASP, whose static constant erred by about 25% against measured oxides. That one was 1.6 to 1.8 times too high for five of nine films with much La or Zr, and only 0.4 to 0.6 of the four highest measured constants, those of Nb₂O₅, SrTa₂O₆, LaLuO₃ and a bismuth borate.", "electronic_dielectric_constant": 5.1, "static_dielectric_constant": 35.6, "mean_born_charges_e": {"La": 4.71, "Nb": 6.26, "O": -2.59, "Ti": 5.24}}, "run_times": ["r²SCAN+rVV10 relaxation, perturbation theory with a field and Allen–Feldman sums in our DFT code (98 atoms): 640 s on 16 vCPUs (AMD EPYC)."]}